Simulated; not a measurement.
{"formula": "RbKAg2Po2", "space_group": "P-3m1", "property": "band gap", "method": {"name": "HSE06, without phonons or spin–orbit coupling, but for the values that name the coupling", "program": "dft", "known_error": "In our tests on 80 compounds of Cu or Ag, HSE06 missed the measured gap by 0.35 eV on average, and was usually too narrow."}, "notes": ["The change that spin–orbit coupling makes to the gap is from HSE06 made self-consistent with it.", "The remaining notes are on the crystal's structure and ground state.", "Nearly all the compounds of Po from which the hull is built are copies of like elements' compounds, so a missing competing phase is likelier than usual."], "caution": "Some of these results are doubtful; see the notes after them.", "values": {"band_gap_eV": 0.45, "gap_type": "direct", "valence_top_at": "Γ", "conduction_bottom_at": "Γ", "least_direct_gap_eV": 0.45, "band_gap_with_spin_orbit_eV": 0.0}, "structure": {"cell": {"a": 4.926, "c": 9.748}, "sites": [["Rb", "1a", 0, 0, 0], ["K", "1b", 0, 0, 0.5], ["Ag", "2d", "1/3", "2/3", 0.2647], ["Po", "2d", "1/3", "2/3", 0.7402]], "relaxed_in": "r²SCAN+rVV10", "starting_structure": "a guess, made by putting other elements into another crystal's structure, with its cell estimated from like compounds, by learned potentials and a fit to DFT's volumes"}, "ground_state": {"method": "r²SCAN+rVV10", "program": "dft", "energy_above_hull_meV_per_atom": 2, "band_gap_eV": 0.1, "band_gap_with_spin_orbit_eV": 0.0, "magnetic_order": "none"}, "notes_on_the_results": {"notes": ["With the coupling, any gap is under 0.05 eV."]}, "run_times": {"this_property": ["HSE06 single point with band energies, 2 runs (6 atoms, 108 k-points): 33 s (bands at 1 k-point) and 41 s (bands at 4 k-points) on 16 vCPUs (Intel Xeon).", "HSE06+SOC single point with band energies, 2 runs (6 atoms, 108 k-points): 3.8 min (bands at 1 k-point) and 13 min (bands at 8 k-points) on 32 vCPUs (Intel Xeon).", "Together these used 9.2 vCPU-hours."]}}